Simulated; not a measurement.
{"formula": "SrMgSbF", "space_group": "P4/nmm", "property": "point defect", "of": {"defect": "C on Sb's site"}, "method": {"name": "r²SCAN supercell at one k-point, searched from several starting structures in PBEsol, corrected for its size, and set against HSE06's band edges", "program": "VASP 6.6.1, with our DFT code for the band edges and the permittivity, our DFT code for the search for higher spins, and pydefect 0.10.1 for the correction", "known_error": "Twenty-four acceptors' levels were 0.26 eV from measured ones on average, and mostly too deep; formation energies were 0.5 eV off for Schottky and Frenkel pairs, nearly all in halides, and a like calculation of neutral oxygen vacancies was 0.8 eV off."}, "notes": ["Charges from +1 to −1 were calculated, in a supercell of 48 atoms whose images lie 10.0 Å apart. There, at one mean-value k-point, away from Γ, VASP relaxed ten defect structures with PBEsol, and then, with r²SCAN, the best at each charge that the defect held. A relaxation stops, often at its first step in the second functional, once it is predicted to gain under 4 meV more in the first or 8 meV in the second, and that gain is counted. One that runs out of steps may have up to 50 meV left. The size correction (after Kumagai and Oba) uses a static permittivity of 14.8 to 15.7 by axis.", "F₂ is taken as no richer than at 1000 K and 1 bar, and all else is at 0 K.", "The remaining notes are on the crystal's structure and ground state.", "The gap in r²SCAN is typically 20 to 30% too narrow, by our tests.", "With spin–orbit coupling a gap in r²SCAN is usually too narrow, so it needn't be nearer the real one than the gap without."], "caution": "Some of these results are doubtful; see the notes after them.", "values": {"host_band_gap_eV": 1.69, "stable_charges": null, "transition_levels": [{"charges": "0/-1", "above_valence_band_eV": 0.96, "below_conduction_band_eV": 0.72}], "formation_energy_with_fermi_level_at_valence_band_top_eV": {"+1": null, "0": 2.14, "-1": 3.1}, "formation_energy_with_fermi_level_in_mid_gap_eV": 2.14, "growth_for_these_energies": {"favours_the_defect": "most", "chemical_potentials_from_elements_at_0_K_eV": {"C": 0.0, "Sb": -1.89}, "in_equilibrium_with": ["the phases into which the crystal would decompose, in its place", "elemental C", "elemental Mg", "solid SrMg₂Sb₂ from the Materials Project", "solid Sr₂MgSb₂ from OQMD"]}, "unpaired_electrons": {"0": 1, "-1": 0}, "capture_of_a_carrier": {"charge_before": -1, "captures": "hole", "zero_phonon_line_eV": 0.97, "relaxation_energy_eV": 0.44, "mean_phonon_energy_meV": 31, "huang_rhys_factor": 14.1, "classical_barrier_to_nonradiative_capture_eV": 0.15, "emission_peak_if_radiative_eV": 0.52, "emission_width_at_300_K_eV": 0.38}}, "structure": {"origin_choice": 2, "cell": {"a": 4.467, "c": 9.442}, "sites": [["Sr", "2c", 0.25, 0.25, 0.3725], ["Mg", "2a", 0.75, 0.25, 0], ["Sb", "2c", 0.25, 0.25, 0.8121], ["F", "2b", 0.75, 0.25, 0.5]], "relaxed_in": "r²SCAN", "starting_structure": "a calculated one from the Alexandria database"}, "ground_state": {"method": "r²SCAN", "program": "our DFT code", "energy_above_hull_meV_per_atom": 24, "magnetic_order": "none"}, "notes_on_the_results": {"notes": ["Aligned by the mean electrostatic potential, HSE06's valence-band top lies 0.20 eV below r²SCAN's, and its conduction-band bottom 0.03 eV below r²SCAN's, whose gap is 1.52 eV with the supercell's settings. These values leave out spin–orbit coupling, which narrows the ground state's gap by 0.17 eV. Unless it is said below, a deep level stays put while those edges move, so its depth changes by that edge's shift.", "It isn't known whether the defect can turn positive.", "At a charge of −1, it has 4 Mg at 2.16 Å, where Sb had 4 Mg at 2.85 Å and 4 Sr at 3.61 Å (of which 4 Sr are now 4.01 to 4.03 Å away), and lies 0.8 Å off the site. At a charge of 0, with one unpaired electron and 76% of the atoms' spin on one C, it has 4 Mg at 2.19 Å, where Sb had 4 Mg at 2.85 Å and 4 Sr at 3.61 Å (of which 4 Sr are now 4.22 Å away), and lies 1.0 Å off the site.", "These energies put the crystal 24 meV per atom above its competing phases of other formulas, which is within the functional's error, so it is taken as level with them, which narrows the chemical potentials' range or fixes them.", "Where a closed shell's last filled and first empty orbitals lay close in energy and were at least partly localised, our DFT code relaxed it in r²SCAN both without spin and as a triplet. For the charge of +1, where they lay 0.07 eV apart, the triplet was then relaxed in VASP too, and there it lies 0.21 eV lower than the closed shell once the spread carriers have moved with the band edges (0.40 eV lower before), and so takes its place. No state with opposed spins and no net moment was sought.", "At a charge of −1 the defect can capture a hole from the valence-band top, which frees 0.97 eV. The atoms then move, by 2.7 amu^½ Å in mass-weighted distance, and give 0.44 eV to phonons, so the emission peaks at 0.52 eV. Of that relaxation, 0.18 eV is the correction for the cell's size, mostly for the ions' polarisation beyond it. The motion and its forces are only those within the cell. By the forces that set off that motion, the phonons' mean energy is 31 meV, and so the Huang–Rhys factor is 14. That makes the band 0.28 eV wide at half its height in the cold, and 0.38 eV at 300 K. The two states' parabolas cross 0.15 eV up, which is the classical barrier to capture without light. Any error in HSE06's gap passes into these energies. Stiff modes rule the phonons' mean energy, so the Huang–Rhys factor is a lower bound. In our tests in GaN, this method's emission peaks were 0.15 to 0.9 eV too low.", "This method gives each carrier all of its band edge's move from r²SCAN to HSE06, or none of it, though a carrier may really take a part. Carriers in a wide orbital are given all of it, which raises the calculated state by 0.2 eV at a charge of +1, and may be too much. That leaves the list of stable charges unsettled.", "At a charge of +1, where it isn't stable, the last carriers may be the band's own, which only so small a cell holds near the defect. Only the nearest neighbours are listed, so longer bonds may be left out.", "With two or more holes, this defect may have a lower structure than the search found, since the atoms around it can then bond or move in more ways than were tried. So the values that this is likeliest to change aren't given, and the others are for the structures that were found."]}, "run_times": {"this_property": ["Our DFT code, HSE06 single point with band energies (8 atoms, 75 k-points, bands at 3 k-points): 37 s on 16 vCPUs (AMD EPYC).", "Our DFT code, r²SCAN single point with band energies (8 atoms, 147 k-points, bands at 4 k-points): 7 s on 4 vCPUs (AMD EPYC).", "Our DFT code, r²SCAN DFPT Γ-point phonons, permittivity and Born charges with their ground state (8 atoms, 72 k-points, 200-point k-mesh for the density and further k-points of its own for the field's response): 53 s on 16 vCPUs (AMD EPYC).", "pydefect, finite-size charge corrections, 12 runs: 2 to 3 s each on 4 vCPUs, summing to 28 s.", "Our DFT code, r²SCAN relaxation of a supercell's atoms, to compare its spins, 2 runs (48 atoms, 1 k-point): 1.9 min (2 steps) and 5.5 min (spin-polarised, 3 steps) on 4 vCPUs (Intel Xeon).", "Its runs, timed or not, include those on the perfect crystal, and any on an element, but not those behind its hull of competing phases."]}}